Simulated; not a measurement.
{"formula": "CoZn", "space_group": "Pmma", "property": "relaxed structure and formation energy", "method": {"name": "r²SCAN", "program": "dft", "known_error": "On magnetic metals in our tests, it missed measured formation enthalpies by 0.08 eV per atom and volumes by 2% on average. Its competing phases and elements may have used any of our builds. Put on one zero, their energies agreed within 0.13 meV per atom in nine of ten, but about one magnetic run in fifty ended in another state."}, "notes": ["A learned potential took the relaxation's first steps, and DFT finished it. No distortion of lower symmetry was looked for, except any that an order of spins or orbitals brings, so the crystal may be unstable against one.", "The hull is built from a list of measured and predicted phases of these elements, in the same method. Most of those were relaxed by a learned potential and then loosely by DFT, which in a few left the potential's cell as it was.", "In our tests the cohesive energies of 22 transition metals missed by 0.4 eV per atom on average, and a compound carries its elements' errors in proportion.", "The states at the Fermi level are averaged over about 0.1 eV.", "The formation energy is relative to ferromagnetic fcc Co (lower in r²SCAN than its usual form) and hcp Zn.", "r²SCAN puts the magnetic metals Cr, Fe and Co too low in energy beside many of their compounds, so one that has been made can seem unstable, most of all where that element is among its competing phases. In our tests, the formation energies of CoSb, Co₂P, Zr₂Co, HfCo₂, FeGe, FeSi and Cr₃Si lay about 0.1 to 0.2 eV per atom above measured ones, but those of Pt's alloys with Cr or Fe (CrPt₃, FePt, FePt₃ and Fe₃Pt) lay about as far below.", "r²SCAN can give a metal moments that are too large, or that the real one lacks, and can choose the wrong order."], "structure": {"cell": {"a": 4.205, "b": 2.514, "c": 4.544}, "sites": [["Co", "2e", 0.25, 0, 0.1442], ["Zn", "2f", 0.25, 0.5, 0.6568]], "relaxed_in": "r²SCAN", "before_relaxation": {"source": "a calculated one from the Open Quantum Materials Database", "space_group": "Pmma", "cell": {"a": 4.147, "b": 2.63, "c": 4.413}, "sites": [["Co", "2e", 0.25, 0, 0.1536], ["Zn", "2f", 0.25, 0.5, 0.6693]]}}, "values": {"formation_energy_eV_per_atom": 0.032, "energy_above_hull_meV_per_atom": 89, "cohesive_energy_eV_per_atom": 3.07, "band_gap_eV": 0.0, "states_at_fermi_level_per_eV_per_atom": 0.67, "unenhanced_sommerfeld_coefficient_mJ_per_K2_per_mol_of_atoms": 1.58, "density_g_per_cm3": 8.6, "volume_Å3_per_atom": 12.01, "magnetic_order": "antiferromagnetic", "kind_of_order_is_decided_in_this_method": true, "net_moment_μB_per_formula_unit": 0.0, "dimensions_of_bonding": 3, "is_polar": false, "nearest_neighbours_Å": {"Co–Co": 2.48, "Zn–Zn": 2.51}, "neighbours": {"Co": "4 Co (2 at 2.48 and 2 at 2.51 Å) and 8 Zn (2 at 2.55, 4 at 2.61 and 2 at 2.65 Å) [anticuboctahedron]", "Zn": "4 Zn (2 at 2.51 and 2 at 2.54 Å) and 8 Co (2 at 2.55, 4 at 2.61 and 2 at 2.65 Å) [anticuboctahedron]"}, "lowest_mixture_of_other_formulas": [{"formula": "Co2Zn3", "space_group": "P4_132", "share_of_atoms": 0.833, "formation_energy_eV_per_atom": -0.069, "structure_is_from": "our own calculations"}, {"formula": "Co", "share_of_atoms": 0.167}], "energy_above_that_mixture_meV_per_atom": 89}, "notes_on_the_results": {"notes": ["Another structure of this formula, one from Alexandria in space group P4/nmm, lies 28 meV per atom below the crystal. That structure has a formation energy of 0.004 eV per atom and 12.1 Å³ per atom, and is listed with 4 atoms in its primitive cell. On its own mesh of k-points, that structure's gap is zero in r²SCAN."]}, "run_times": {"relaxation_and_ground_state": ["The learned potential PET-OMat, first guess at the structure, which DFT may not use (4 atoms): 9 s on 4 vCPUs (AMD EPYC).", "r²SCAN single point, 18 runs: from 8 s (4 atoms, 648 k-points, light settings) to 26 s (8 atoms, 360 k-points, spin-polarised, light settings) on 4 vCPUs (Intel Xeon), summing to 4.6 min.", "r²SCAN single point, 2 runs (spin-polarised): 11 s (8 atoms, 936 k-points) and 18 s (16 atoms, 168 k-points, light settings) on 16 vCPUs (Intel Xeon).", "r²SCAN relaxation (4 atoms, 720 k-points, spin-polarised, 6 steps): 34 s on 4 vCPUs (Intel Xeon).", "r²SCAN relaxation, 4 runs (spin-polarised): from 11 s (4 atoms, 770 k-points, 7 steps) to 34 s (4 atoms, 4,356 k-points, 5 steps) on 16 vCPUs (Intel Xeon), summing to 81 s.", "r²SCAN single point with band energies (8 atoms, 936 k-points, bands at 372 k-points, spin-polarised): 22 s on 16 vCPUs (Intel Xeon).", "Together these used 57 vCPU-minutes."]}}